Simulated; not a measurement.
{"formula": "Hf4Co2AsP", "space_group": "Pm", "property": "electric field gradients and quadrupole couplings", "method": {"name": "r²SCAN", "program": "dft", "known_error": "In our tests on 74 crystals, 83 quadrupole couplings of various elements lay typically 10% from the measured ones, and within 25% four times in five, though small ones can be far off."}, "notes": ["The gradients are for atoms at rest. Vzz is the tensor's principal value of largest size. A coupling is the size of eQVzz/h, for the isotope's tabulated quadrupole moment Q (Stone, IAEA, INDC(NDS)-0833, 2021). A site's number counts its element's sites in the structure's order.", "Spin–orbit coupling is left out, which can move the gradients at and beside Hf. In our tests it moved some heavy elements' by next to nothing, and Bi's in Bi₂Se₃ by over half.", "The remaining notes are on the crystal's structure and ground state.", "r²SCAN puts the magnetic metals Cr, Fe and Co too low in energy beside many of their compounds, so one that has been made can seem unstable, most of all where that element is among its competing phases."], "caution": "Some of these results are doubtful; see the notes after them.", "values": {"sites": {"Hf1": {"Vzz_1e21_V_per_m2": -9.48, "asymmetry": 0.67, "isotope": "177Hf", "quadrupole_coupling_size_MHz": 772, "highest_NQR_line_MHz": 158}, "Hf2": {"Vzz_1e21_V_per_m2": 8.77, "asymmetry": 0.2, "isotope": "177Hf", "quadrupole_coupling_size_MHz": 715, "highest_NQR_line_MHz": 153}, "Hf3": {"Vzz_1e21_V_per_m2": -6.51, "asymmetry": 0.81, "isotope": "177Hf", "quadrupole_coupling_size_MHz": 530, "highest_NQR_line_MHz": 106}, "Hf4": {"Vzz_1e21_V_per_m2": -12.4, "asymmetry": 0.29, "isotope": "177Hf", "quadrupole_coupling_size_MHz": 1014, "highest_NQR_line_MHz": 215}, "Co1": {"Vzz_1e21_V_per_m2": -2.71, "asymmetry": 0.62, "isotope": "59Co", "quadrupole_coupling_size_MHz": 27.5, "highest_NQR_line_MHz": 5.66}, "Co2": {"Vzz_1e21_V_per_m2": -3.14, "asymmetry": 0.31, "isotope": "59Co", "quadrupole_coupling_size_MHz": 31.9, "highest_NQR_line_MHz": 6.77}, "As": {"Vzz_1e21_V_per_m2": 1.53, "asymmetry": 0.31, "Vzz_axis": "at 68° to its shortest bond (to Co)", "isotope": "75As", "quadrupole_coupling_size_MHz": 11.5, "highest_NQR_line_MHz": 5.84}, "P": {"Vzz_1e21_V_per_m2": 0.3, "asymmetry": 0.36}}}, "structure": {"cell": {"a": 5.214, "b": 3.609, "c": 7.436, "beta": 109.07}, "sites": [["Hf", "1a", 0, 0, 0], ["Hf", "1a", 0.4716, 0, 0.486], ["Hf", "1b", 0.0773, 0.5, 0.6556], ["Hf", "1b", 0.534, 0.5, 0.1209], ["Co", "1a", 0.4139, 0, 0.8519], ["Co", "1b", 0.1444, 0.5, 0.272], ["As", "1a", 0.9032, 0, 0.3558], ["P", "1b", 0.637, 0.5, 0.7756]], "relaxed_in": "r²SCAN", "starting_structure": "a calculated one from the Open Quantum Materials Database"}, "ground_state": {"method": "r²SCAN", "program": "dft", "energy_above_hull_meV_per_atom": 47, "magnetic_order": "none"}, "notes_on_the_results": {"notes": ["By Löwdin's projections, As's p orbital along the axis of Vzz holds 1.30 electrons, and the two across it 1.30 each on average. These counts move charge from anions to cations, so they compare only between sites with like neighbours, and to about 0.03 electron. In our tests an imbalance of under 0.2 electron followed the gradient poorly.", "At Hf1, Hf2, Hf3, Hf4, Co1, Co2 and P, a coarser mesh of k-points may change the gradient by up to a quarter, or by 0.04 × 10²¹ V/m² where it is small.", "Where the asymmetry is near 1, Vzz's sign and axis say little."]}, "run_times": {"this_property": ["r²SCAN single point with electric field gradients, 2 runs (8 atoms): 61 s (1,386 k-points) and 1.8 min (3,024 k-points) on 16 vCPUs (AMD EPYC).", "r²SCAN single point (8 atoms, 672 k-points): 45 s on 16 vCPUs (AMD EPYC).", "Together these used 58 vCPU-minutes."]}}